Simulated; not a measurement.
{"formula": "Pu5Ru3", "space_group": "I4/mcm", "property": "Bader charges", "method": {"name": "r²SCAN, with Bader's analysis of the density", "program": "our DFT code", "known_error": "In our tests on over 100 crystals, our DFT code's and VASP's mean charges of an element differed by 0.01 e in the median, and by about 0.3 e at most, in perchlorates, where our DFT code's match a calculation with all the electrons."}, "notes": ["Sites are numbered by element in the order of the structure's list, and are given only where an element's atoms differ by 0.05 e or more.", "A Bader charge is not an oxidation state: in a salt it's usually smaller, and in an alloy it also counts how the atoms share the space.", "Our own script averages the atoms' charges, and gives any maximum of the density on a bond between two like atoms of a non-metal or metalloid to those atoms.", "Electrons between the atoms, as in an electride, count as an atom's unless the density has a maximum there.", "The values leave out spin–orbit coupling.", "The remaining notes are on the crystal's structure and ground state.", "A partly filled 5f shell has several states in r²SCAN, and a calculation can end in one that is up to 0.1 eV per atom above the lowest, with another gap and another ranking of the magnetic orders. In our tests, r²SCAN's volumes for metals with moments on plutonium ran from 6% too small to 10% too large.", "The ground state's moments on plutonium are the spins alone, without the orbital moments that spin–orbit coupling brings. The real moments on plutonium, and their order, may be quite different, and in many such metals they vanish.", "DFT can miss strong correlation in the 5f bands of plutonium, so the real states at the Fermi level may be quite different.", "r²SCAN can give a metal moments that are too large, or that the real one lacks, and can choose the wrong order."], "caution": "The crystal's structure or ground state is in some doubt; see the notes after the results.", "structure": {"cell": {"a": 10.71, "c": 6.111}, "sites": [["Pu", "4b", 0, 0.5, 0.25], ["Pu", "16k", 0.086, 0.2136, 0], ["Ru", "4a", 0, 0, 0.25], ["Ru", "8h", 0.1572, 0.6572, 0]], "relaxed_in": "r²SCAN", "starting_structure": "a measured one from the Crystallography Open Database"}, "values": {"mean_charges_e": {"Pu": 0.83, "Ru": -1.39}, "charges_of_unlike_sites_e": {"Pu1": 0.68, "Pu2": 0.87, "Ru1": -1.26, "Ru2": -1.46}, "mean_basin_volumes_Å3": {"Pu": 21.3, "Ru": 22.9}}, "ground_state": {"method": "r²SCAN", "program": "our DFT code", "energy_above_hull_meV_per_atom": 3, "magnetic_order": "ferrimagnetic", "kind_of_order_is_decided_in_this_method": false}, "notes_on_the_results": {"notes": ["The remaining notes are on the crystal's structure and ground state.", "Its volume ends 6% larger and its cell's c ends 7% longer than in the measured structure from which it began, which is beyond the usual error.", "The magnetic order is undecided, since the lowest states are too close to rank with confidence."]}, "run_times": {"this_property": ["Our DFT code, r²SCAN single point with Bader charges (16 atoms, 256 k-points, spin-polarised): 2.4 min on 16 vCPUs (AMD EPYC)."]}}